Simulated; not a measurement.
{"film": "amorphous In–Ga–Zn oxide (In:Ga:Zn = 1:3:2)", "defect": "one Cl in place of an O", "series": "Cl atoms in place of O in amorphous In–Ga–Zn oxide (In:Ga:Zn = 1:3:2), from site to site", "method": "Plane-wave PAW DFT in our DFT code, at the one k-point (¼, ¼, ¼) and at the film's own fixed lattice. r²SCAN found the structures, with the middle of a smooth cutoff at 330 eV in the searches and then at 540 eV. HSE06, DD-PBE0 and HISS are single points at those structures, at 510 eV. DD-PBE0 has 1/ε∞ = 0.294 of exact exchange, by the film's calculated ε∞, and HISS is a double range-separated hybrid. An even number of electrons was relaxed without spin, and then tested for a lower magnetic state in r²SCAN, but not in the hybrids. \"HSE06, relaxed\" is no single point, but has each structure converged again in HSE06. At each charge DFT relaxed starting structures about the site. Where a first round of those gave a form of the wanted sort, with an even number of electrons, a learned potential proposed more. The lowest form of that sort was taken, which needn't be the lowest in the cell. Where hops were searched, it then settled, step by step, into any lower minimum that it reaches with its charge kept, either over less than 0.2 eV or, if that minimum is no hop away, by a way no higher than its lowest hop. The film wasn't annealed about it. At +1 it's the ion Cl⁻ at the chosen O's site, or within 2.5 Å of it. At −1, r²SCAN searched for a form that traps two further electrons on metals, of which one lies within 4.2 Å of that site or of the ion. Where there is none, or the level (+1/−1) lies over the conduction edge, it's a shallow donor as far as this search shows, and any such trap is at most metastable. Its starts had the ion at or beside its site, so that form and level are for an ion that has had no time to diffuse away. Parting into a neutral vacancy and a distant ion is often lower, and is estimated apart, where both were calculated. That adds the vacancy's formation energy to that of the added ion that is its cell's lowest in r²SCAN, with no interaction or barrier. Charge 0 wasn't searched, since all three traps of one electron that we tested gave it to the band in a larger cell. A formation energy has the Fermi level at the same method's conduction edge, counts Cl from ½Cl₂ and O from ½O₂ at rest, and has Kumagai and Oba's correction for a charge's images. A level (q/q′) is the Fermi level at which those charges' lowest forms tie. Unless they say otherwise, levels are counted from the same method's conduction edge in the perfect cell, with its atoms at rest, so a positive one is in the band. The valence edge is that cell's highest filled level, and a level under it means that the holes would rather be in the band. Two charges' forms may lie at different places, and what is calculated from both then includes the energy of that move. The edges are from a 2×2×2 mesh through Γ. Electrons that spread over more than a quarter of the atoms are the band's, and give no value. Atoms' charges and spins, lengths and harmonic wavenumbers are r²SCAN's, the last with all but the defect's own atoms held. A free energy adds the ideal gases, those atoms' modes and an O₂'s spin states, less the chosen O's three modes for each O of the film that those atoms include or replace, and no other change in the film's vibrations or edges. To see whether the glass itself had relaxed, each of r²SCAN's forms was undone and relaxed, which can miss a gain. A form one hop away wasn't, and may include one. It's the end of a hop that was recorded, and others may end lower. In, Ga and Zn count as bonded to O, F or N within 2.65, 2.35 and 2.5 Å, and to Cl within 0.35 more. Two anions are bonded within 2.1 Å, or 2.3 with Cl. A metal's count of O leaves out an added O₂. Its bond to O is broken or made if it passes that length by 0.15 Å on both sides. Coordinates are in Å from the middle of the defect's anions, or from the O that has most of a lone hole, as are a form's distances to the chosen site and to other forms. The film's change leaves out any atom that is added or taken out, with its bonds.", "film's_making": "The film is modelled by 8 cubic, periodic and stoichiometric cells of 168 atoms, with no surface and no hydrogen of their own. A learned potential cooled each from a melt, at 10 K/ps from 1,900 to 700 K, at no pressure. r²SCAN relaxed the cells to zero pressure, though a cube keeps a shear stress of about 1 GPa, and aged them: it put a vacancy (neutral, and +2) or a proton at each O, or a hydride beside each metal atom, relaxed, undid that and relaxed again, and kept any form that was over 0.04 eV lower with no O–O or metal–metal bond. A wider search can still find lower ones. A sputtered or ALD film isn't made so, and its structure may differ.", "known_errors": "At 30 sites of ten such defects in three compositions, r²SCAN's search was repeated with up to twice the starts and other random shakes. Of their 55 forms, 51 kept their energy within 0.05 eV. The other four differed by 0.3 to 0.5 eV (20 to 35% of r²SCAN's mean gap), two each way, so a search can miss a lower form. The two that fell were among the five traps beside F or Cl, so the level (+1/−1) may well be too high, there by 0.15 eV. In cells four times as large, relaxed again in r²SCAN at the lower cutoff and with no new search, 55 formation energies moved by 0.13 eV, and 39 levels by 0.12 (root mean squares; both about 9% of that gap). Those of charged added O, of two holes and of two trapped electrons moved by up to 0.5. At the same structures, 16 r²SCAN levels differed in VASP by 0.04 eV, and 47 formation energies by 0.08 (root mean squares; 3 and 6% of that gap). At 15 sites this defect's formation energy at +1 was higher there, by 0.13 eV (9%) on average, for a reason that we haven't traced. From each method's conduction edge, 27 two-electron levels of added O, and of N, F or Cl in an O's place, lay on average 0.60 eV higher in r²SCAN than in the RPA with G₀W₀'s edge, and 0.42 higher in HSE06 (20 and 14% of G₀W₀'s gap). DD-PBE0's and HISS's differed from the RPA's by 2 and 4% of it (root mean squares).", "lab_check": "No energy or level of this defect in an amorphous film was compared with a measurement, so those and their trends with composition are unchecked. In crystals, the enthalpies of making ZnCl₂, GaCl₃ and InCl₃ from their metals' oxides and Cl₂, with O₂ given off, were compared with measured ones, at 298 K and with r²SCAN's harmonic modes. HSE06's were 0.06 eV off for each Cl (a root mean square; 25% of these small enthalpies), within our bar of 0.2 eV, r²SCAN's 28%, DD-PBE0's 24% and HISS's 9%. HSE06's changes between metals were off by 12% of the measured changes, within our bar of 50%. None has dispersion, which would lower these open crystals, so errors may cancel there. HSE06's gap of amorphous InGaZnO₄ is 21% under measured ones, and DD-PBE0's and HISS's are 8 to 9% over.", "cell": {"atoms": "In12 Ga36 Zn24 O96", "side_Å": 12.77, "film's_density_g/cm³": 5.48}, "site": "cell 6, site 122 (Ga2Zn2), an O that was chosen at random, apart from its cell's others", "that_O_in_the_perfect_film": {"its_metals_(and_how_many_O_each_has)": "Ga at 1.84 Å (4 O), Zn at 1.98 Å (4 O), Ga at 2.01 Å (5 O), Zn at 2.16 Å (5 O)", "Bader_charge_e": -1.31, "electron's_potential_energy_over_the_mean_at_O_eV": -0.49, "atoms_within_3.5_Å_of_it_xyz": "O 0.00 0.00 0.00; Ga 1.60 0.85 0.32; Zn -1.59 0.19 1.17; Ga -0.02 -1.98 -0.32; Zn -0.96 0.77 -1.78; O -0.65 -1.29 -2.08; O 0.27 -2.29 1.65; O 2.79 -0.53 0.58; O 1.72 2.20 -0.98; O -2.95 -0.31 -0.04; O -1.26 1.77 2.19; O -1.89 2.38 -0.97; O 1.80 2.15 1.66; O 1.56 -2.97 -0.59; O -1.54 -3.06 -0.18; O -2.01 -1.12 2.55; Zn -2.71 -1.20 -1.78"}, "cell's_gap_eV": {"r²SCAN": 1.71, "HSE06": 2.84, "DD-PBE0": 3.98, "HISS": 3.83, "HSE06, relaxed": 2.96}, "calculated_static_permittivity_in_the_correction": 11.3, "charges": [{"charge": "+1", "starting_structures": "26, of which 1 went to another place or bonding", "it_is": "a chloride ion", "its_anions": [{"atom": "Cl", "its_metals_(and_how_many_O_each_has)": "Ga at 2.20 Å (3 O), Zn at 2.55 Å (4 O), Ga at 2.63 Å (4 O), Zn at 2.83 Å (4 O)", "Bader_charge_e": -0.64}], "from_the_chosen_site_Å": 0.48, "film's_change": {"furthest_move": "Zn by 1.22 Å", "move_over_0.5_Å": "1 Zn", "bonds_made": "1 Ga–O and 1 Zn–O"}, "atoms_within_3.5_Å_xyz": "Cl 0.00 0.00 0.00; Ga 2.07 0.74 -0.04; Zn -0.96 0.60 -2.28; Ga 0.14 -2.53 -0.67; O -0.35 -1.52 -2.27; Zn -2.51 0.21 1.30; O -1.30 1.56 2.02; O -2.81 -0.62 -0.38; O 0.39 -2.67 1.25; O -1.82 2.16 -1.31; O 3.02 -0.80 0.22; Zn 0.51 1.39 2.76; O 2.08 1.98 1.32; Ga -1.60 2.70 0.55; O 2.08 2.00 -1.38; O -1.93 -1.39 2.28; O 0.77 -0.46 3.34", "its_own_atoms'_wavenumbers_cm⁻¹": [328, 222, 171], "formation_energy_eV": {"r²SCAN": 2.72, "HSE06": 3.11, "DD-PBE0": 3.58, "HISS": 3.65, "HSE06, relaxed": 3.15}, "of_which_the_images'_correction_in_r²SCAN_eV": 0.14, "to_add_for_a_free_energy_eV": {"against": "1 bar of Cl₂ and 0.2 bar of O₂", "100 °C": -0.04, "250 °C": -0.06}}, {"charge": "−1", "starting_structures": "44, of which 24 shared their charge with a band, or had no bond to hold it", "it_is": "a chloride ion, with two electrons trapped near it", "its_anions": [{"atom": "Cl", "its_metals_(and_how_many_O_each_has)": "Ga at 2.47 Å (2 O), Zn at 2.65 Å (4 O)", "Bader_charge_e": -0.66}], "trapped_electrons": {"of_the_highest_filled_level": "Ga with 2 O has 20% (and gains 0.85 e), Zn with 3 O has 13% (and gains 0.33 e)", "closest_of_those_metals": "Ga–Zn at 2.52 Å, against 3.37 in the perfect film"}, "from_the_chosen_site_Å": 2.43, "film's_change": {"furthest_move": "O by 0.98 Å", "move_over_0.5_Å": "3 O and 1 Ga", "bonds_broken": "1 Ga–O and 2 Zn–O", "bonds_made": "1 Ga–O and 1 Zn–O"}, "atoms_within_3.5_Å_xyz": "Cl 0.00 0.00 0.00; Ga -1.09 1.76 1.34; Zn 1.23 -2.34 -0.22; Ga -2.06 -1.62 0.70; O 1.16 -0.07 2.53; O 0.17 -0.21 -2.77; Ga -1.54 -0.64 -2.27; O -0.58 -2.76 0.58; O -2.73 -0.57 -0.78; O 2.53 1.44 -0.14; Ga 2.44 0.85 1.61; O -0.44 3.03 0.11; O -1.68 -1.17 2.51; In 0.31 -2.05 2.58; O -1.90 1.86 -2.19", "its_own_atoms'_wavenumbers_cm⁻¹": [225, 196, 181], "trapped_electrons'_Kohn–Sham_level_from_the_conduction_edge_eV": {"r²SCAN": -1.01, "HSE06": -1.76, "DD-PBE0": -2.79, "HISS": -2.41, "HSE06, relaxed": -1.76}, "formation_energy_eV": {"r²SCAN": 3.75, "HSE06": 3.64, "DD-PBE0": 3.21, "HISS": 3.54, "HSE06, relaxed": 3.6}, "of_which_the_images'_correction_in_r²SCAN_eV": 0.1, "to_add_for_a_free_energy_eV": {"against": "1 bar of Cl₂ and 0.2 bar of O₂", "100 °C": -0.05}}], "between_the_charges'_forms_in_r²SCAN_Å": {"+1 and −1": 2.8}, "levels_from_the_conduction_edge_eV": {"(+1/−1)": {"r²SCAN": 0.52, "HSE06": 0.27, "DD-PBE0": -0.19, "HISS": -0.06, "HSE06, relaxed": 0.23}}, "stablest_of_these_charges_at_the_conduction_edge,_before_any_hop": {"r²SCAN": "+1", "HSE06": "+1", "DD-PBE0": "−1", "HISS": "−1", "HSE06, relaxed": "+1"}, "those_methods_agree_on_it": false, "formation_energy_of_this_site's_bare_vacancy,_before_any_settling_elsewhere,_by_charge_eV": {"+2": {"r²SCAN": 3.6, "HSE06": 3.8, "DD-PBE0": 4.77, "HISS": 4.71, "HSE06, relaxed": 3.92}, "0": {"r²SCAN": 3.86, "HSE06": 3.69, "DD-PBE0": 3.81, "HISS": 4.18, "HSE06, relaxed": 3.71}}, "energy_of_filling_it_from_½Cl₂,_with_electrons_at_the_conduction_edge_eV": {"from charge 0 to +1": {"r²SCAN": -1.15, "HSE06": -0.59, "DD-PBE0": -0.23, "HISS": -0.53, "HSE06, relaxed": -0.55}, "from charge +2 to +1": {"r²SCAN": -0.88, "HSE06": -0.7, "DD-PBE0": -1.19, "HISS": -1.06, "HSE06, relaxed": -0.77}}, "if_it_parts_into_that_vacancy_and_a_distant_ion": {"added_ions_compared_in_this_cell": 1, "formation_energy_of_the_lowest_at_−1_eV": {"r²SCAN": -0.62, "HSE06": -0.5, "DD-PBE0": -1.06, "HISS": -1.01, "HSE06, relaxed": -0.57}, "its_sum_with_the_neutral_vacancy's_eV": {"r²SCAN": 3.24, "HSE06": 3.19, "DD-PBE0": 2.75, "HISS": 3.17, "HSE06, relaxed": 3.13}, "that_sum_over_the_searched_form_at_−1_eV": {"r²SCAN": -0.51, "HSE06": -0.45, "DD-PBE0": -0.46, "HISS": -0.37, "HSE06, relaxed": -0.47}, "level_(+1/−1)_with_that_sum,_from_the_conduction_edge_eV": {"r²SCAN": 0.26, "HSE06": 0.04, "DD-PBE0": -0.42, "HISS": -0.24, "HSE06, relaxed": -0.01}}, "notes": ["At charge −1 the ion lies 2.4 Å from its site, so that form may be better seen as an added ion near a neutral vacancy.", "At charge +1, r²SCAN's search also reached a form that is 0.22 eV lower, but isn't counted, as it has another place or bonding.", "In r²SCAN, HSE06 and relaxed HSE06 it's a shallow donor here, unless the ion can leave its site behind, and this form at −1 is at most metastable."], "note_on_the_runs": "A run of rough relaxations has up to four, with the time of all and the steps of the longest.", "run_times": ["rough r²SCAN relaxations of a search, in our DFT code, 29 runs (168 atoms): 104 to 2,340 s each on 4 vCPUs (AMD EPYC, Intel Xeon).", "relaxations with a learned potential, and not DFT (168 atoms): 5 s on one shared H100.", "r²SCAN relaxation and single point, in our DFT code, 3 runs (168 atoms): 173 to 584 s each on 8 vCPUs (AMD EPYC, Intel Xeon).", "single points in HSE06, DD-PBE0, HISS, with the search for lower states, in our DFT code, 2 runs (168 atoms): 42 to 62 s each on one H100.", "HSE06 relaxation and single point, in our DFT code, 2 runs (168 atoms): 34 to 42 s each on one H100.", "r²SCAN force constants by finite differences, in our DFT code, 3 runs (168 atoms): 238 to 360 s each on 8 vCPUs (AMD EPYC, Intel Xeon).", "the molecule Cl₂ in each method, with its modes, in our DFT code (2 atoms): 507 s on 8 vCPUs (Intel Xeon).", "the molecule O₂ in each method, in our DFT code (2 atoms): 68 s on one H200.", "rough r²SCAN relaxations of a search, in our DFT code (168 atoms): 54 s on 8 vCPUs (AMD EPYC).", "single points in HSE06, DD-PBE0, HISS, with the search for lower states, in our DFT code (168 atoms): 40 s on one H200.", "HSE06 relaxation and single point, in our DFT code (168 atoms): 32 s on one H200.", "single points in r²SCAN, HSE06, DD-PBE0, HISS, with the search for lower states, in our DFT code (168 atoms): 119 s on one H200.", "single points in HSE06, with the search for lower states, in our DFT code (168 atoms): 43 s on one H200."]}